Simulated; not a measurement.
{"formula": "Cu5In", "space_group": "Cmmm", "property": "orbital make-up of the electronic states", "method": {"name": "r²SCAN, with Löwdin's projections of the states", "program": "our DFT code", "known_error": "In our tests on 61 crystals, our DFT code and VASP agreed within 0.05 eV on a centre and 1 point on a share nine times in ten, but another choice of orbitals often changes a share by 10 to 60% of itself, and typically moves a centre by 0.1 eV, or by 0.3 for an early metal's d and 0.7 for a metal's p."}, "notes": ["Our DFT code projects the states on free atoms' orbitals, made orthogonal by Löwdin's method, and our own script averages over energy, so counts and shares are approximate.", "A shell's centre is the mean energy of the middle 80% of its filled states, over all its element's atoms, and its marks are the means around their 10% and 90% points. Its count includes its share of the bonds, so a formally empty shell has one too.", "Energies are from the Fermi level, and states are counted down to −12 eV, or −17 for In 5s and In 5p. A shell may have gaps between its marks, so its centre is a mean and needn't be a level. Weight in a distant band can pull a mark far out, and the centre too.", "Densities of states are of both spins, and are converged to about 5%, except beside narrow peaks and in dips. Those at the Fermi level are averaged over about 0.1 eV, so beside a steep edge they take in its tail.", "These states are calculated without spin–orbit coupling, which would split In 5p."], "caution": "Some of these results are doubtful; see the notes after them.", "values": {"filled_shells": {"Cu 3d": {"electrons_per_atom": 9.8, "centre_eV": -3.14, "lower_mark_eV": -4.4, "upper_mark_eV": -2.0}, "In 5s": {"electrons_per_atom": 1.3, "centre_eV": -6.5, "lower_mark_eV": -9.5, "upper_mark_eV": -1.2}, "In 5p": {"electrons_per_atom": 2.8, "centre_eV": -4.0, "lower_mark_eV": -7.4, "upper_mark_eV": -0.6}}, "states_at_the_fermi_level_per_eV_per_atom": 0.3, "mean_states_per_eV_per_atom_in_ranges_from_the_fermi_level": {"−1.5 to 0 eV": 0.35, "−0.3 to 0 eV": 0.31, "0 to 0.3 eV": 0.29, "0 to 1.5 eV": 0.25}, "shares_at_the_fermi_level_percent": {"Cu 3d": 27, "In 5p": 26, "In 5s": 6, "the rest": 41}, "states_at_the_fermi_level_per_eV_per_atom_of_its_element": {"Cu 3d": 0.098, "In 5s": 0.11, "In 5p": 0.47}}, "structure": {"cell": {"a": 3.812, "b": 10.857, "c": 3.78}, "sites": [["Cu", "2a", 0, 0, 0], ["Cu", "4i", 0, 0.3248, 0], ["Cu", "4j", 0, 0.1737, 0.5], ["In", "2c", 0.5, 0, 0.5]], "relaxed_in": "r²SCAN", "starting_structure": "a calculated one from the Alexandria database"}, "ground_state": {"method": "r²SCAN", "program": "our DFT code", "energy_above_hull_meV_per_atom": 41, "magnetic_order": "none"}, "notes_on_the_results": {"notes": ["Within 1.5 eV of the Fermi level the density of states, per eV and atom and averaged over about 0.1 eV, is highest (0.50) at the lower end of that range. Within 1.5 eV of the Fermi level it is lowest (0.20) at the upper end of that range.", "The rest of the states lies in shells that aren't named, such as most elements' outer s, or in no orbital, as between the atoms. At the Fermi level it is so large that the named shells are a poor description. Most metals' empty p shells aren't projected on, so their neighbours' counts and shares take in part of that weight.", "The remaining notes are on the crystal's structure and ground state.", "Another structure of this formula, one from Alexandria in space group P-62m, lies 7 meV per atom below the crystal."]}, "run_times": {"this_property": ["Our DFT code, r²SCAN single point with density of states (6 atoms, 900 k-points, 5,508-point k-mesh for the density of states): 28 s on 16 vCPUs (Intel Xeon)."]}}